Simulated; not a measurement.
{"material": "amorphous SiO₂/largely crystalline HfO₂ with an oxide layer of 75% Ho and 25% Ba", "family": "dipole layers between amorphous silica and largely crystalline hafnia", "design": {"dopant": "Ba", "codopant": "Ho", "share": 75}, "added_cations_1e14_per_cm2": {"Ba": 1.81, "Ho": 5.44}, "method": "Learned potentials made this structure. NEP89 quenched the two films, and PET-MAD relaxed them, and then, with every mass set to 25 u, melted the middle of the stack at 5000 K, held it at 3200 K for 4.5 ps, cooled it to 1400 K in 9 ps and then to 100 K, and relaxed it. r²SCAN in our DFT code at 500 eV (PAW, Γ point, dipole correction) then relaxed it for up to 12 steps, towards 0.12 eV/Å. Atoms tagged 0 stayed where the potentials put them, and those tagged 2 moved as one body. The undoped stacks' and crystalline oxides' values were calculated beforehand in our DFT code, with the same PAW files. A threshold shift is the vacuum step of a blank, which is the same stack with a layer of HfO₂, less this stack's. The learned potential is poor for open 4f shells, so it melted Y in place of Ho, and only the DFT relaxation tells the two apart. There Ho is trivalent, with its 4f electrons held in the core, so their levels are left out of the gap.", "check_against_measurements": "This method missed its check: for six elements, differences between mean shifts were 0.32 V off, where 0.25 was allowed and predicting no change gives 0.44. That supports a large change's direction, and not its size. The other quantities are unchecked. No measured shift was compared for Ba. No measured shift was compared for Ho.", "limits": "There is no silicon channel, gate metal or fixed charge, and the layer was put at the interface by hand. The potentials have no explicit long-range electrostatics. PET-MAD's energies favour large dipoles more than r²SCAN's do, so it probably exaggerates differences between layers. The slab's free faces can set its gap. The melt's height is fixed by an assumed volume for each oxide, which the added thickness mostly repeats.", "note": "This is one small glass. Its step scatters from glass to glass by 0.6 to 1.2 V, depending on the layer, so only the mean of many is a prediction. A state's shares are as our DFT code divides it among the atoms, and another division would give other shares.", "caution": "Some of these results are doubtful; see the notes after them.", "zero_of_the_shifts": "The blank only adds HfO₂ to HfO₂, which should shift nothing, yet its vacuum step lies 0.26 ± 0.05 V from that of the stack with no layer, for an unknown cause. So the zero of these shifts is unsure by about that much, and those from the blank were mostly more negative than the measured ones.", "threshold_shift_of_all_cells_V": {"mean": -0.553, "standard_error": 0.078, "cells": 128, "mean_from_the_stack_with_no_layer": -0.289}, "r2SCAN": {"vacuum_step_hafnia_less_silica_eV": -1.257, "slab_gap_eV": 3.896, "highest_filled_state_shares": {"Si": 0.05, "O": 0.93, "Hf": 0.0, "Ba": 0.02, "Ho": 0.0}, "lowest_empty_state_shares": {"Si": 0.0, "O": 0.4, "Hf": 0.6, "Ba": 0.0, "Ho": 0.0}, "threshold_shift_V": 0.406, "largest_force_left_eV_per_angstrom": 0.126, "dopants": {"Ba": {"effective_coordination_number": 5.17, "oxygen_bond_angstrom": 2.736, "share_of_its_oxygens_on_Si": 0.82, "share_of_its_oxygens_on_Hf": 0.18}, "Ho": {"effective_coordination_number": 5.18, "oxygen_bond_angstrom": 2.243, "share_of_its_oxygens_on_Si": 0.36, "share_of_its_oxygens_on_Hf": 0.68}}, "Si_O_Si_bridges": 42, "oxygens_on_one_Si": 12, "O_O_bonds": 0}, "structure_from_the_learned_potentials": {"cell_angstrom": [10.5, 10.5, 29.0], "elements": "Si O Si O O O O O O Si O O O O Si Si O Si O Si O O O O Si O Si Si O O Si O O Si Si Si O O O Si O Si O O O Si Si Si Si O O O O O O O O O O O Si Si O O Si O O Si O O O O O O O Hf Hf O O Hf O O O Hf O O Hf O Hf O O Hf O Hf O O Hf Hf O O Hf O O Hf O O O O Hf Hf Hf O O O O O Hf O Hf O O O O O O O O Hf Hf O O O Hf Hf Hf O O O O O O Hf Hf O O O O O O O Ba Ho Ho O Ba O Ho Ho Ho Ho O O O", "tags": "0001010000110101000111100111100111110110010100100001100100011101111000111121211111212121212121111122121121212222111221222221121112212212122212221111111111111111111", "positions_angstrom": [[9.522, 5.212, 6.266], [1.116, 10.161, 7.477], [8.882, 2.516, 6.26], [2.557, 8.431, 14.295], [2.77, 6.05, 5.434], [8.183, 2.953, 12.233], [8.828, 3.955, 5.483], [6.67, 3.954, 8.832], [2.35, 8.626, 5.552], [1.227, 9.735, 5.887], [1.41, 9.719, 11.583], [3.058, 7.692, 11.579], [7.623, 1.512, 5.992], [4.769, 8.335, 9.908], [9.323, 7.994, 6.206], [3.355, 4.429, 9.058], [2.025, 3.406, 5.172], [4.542, 7.228, 8.717], [2.175, 1.933, 7.222], [2.486, 0.38, 11.115], [8.412, 1.047, 10.434], [0.158, 1.249, 9.034], [1.99, 1.821, 11.627], [5.944, 7.46, 7.898], [6.15, 8.318, 6.518], [3.907, 10.252, 11.684], [1.506, 8.048, 11.376], [9.856, 7.882, 9.328], [2.712, 0.507, 9.511], [8.635, 5.38, 7.634], [1.447, 2.0, 5.765], [5.372, 8.68, 16.438], [6.115, 2.204, 10.761], [6.329, 7.318, 16.417], [9.118, 4.213, 11.667], [1.752, 3.479, 11.668], [1.71, 0.561, 5.044], [4.246, 3.106, 9.249], [5.494, 8.488, 12.598], [3.375, 7.465, 6.002], [9.518, 6.581, 5.424], [7.434, 1.666, 11.575], [7.717, 8.217, 6.098], [4.219, 5.778, 9.379], [3.365, 7.484, 7.628], [2.111, 4.739, 6.148], [1.057, 7.767, 14.166], [8.258, 4.146, 8.609], [6.875, 0.624, 7.159], [3.033, 4.495, 7.443], [9.944, 7.774, 7.712], [6.932, 0.664, 12.723], [0.193, 3.812, 11.899], [5.924, 9.937, 6.611], [8.842, 2.826, 7.857], [9.694, 9.456, 9.763], [4.935, 7.755, 5.547], [0.576, 4.932, 6.646], [10.242, 9.147, 5.518], [0.876, 7.581, 9.98], [9.23, 0.384, 9.199], [5.78, 2.674, 9.252], [5.98, 1.523, 8.151], [8.726, 7.109, 10.083], [4.382, 8.63, 11.458], [8.949, 4.232, 10.05], [7.029, 6.847, 17.918], [1.67, 0.915, 8.375], [10.326, 1.927, 5.888], [8.086, 10.448, 8.004], [2.226, 4.19, 10.242], [0.853, 6.881, 15.489], [7.67, 7.432, 15.485], [1.699, 9.658, 16.608], [1.435, 4.681, 23.951], [1.217, 4.97, 17.94], [8.44, 6.126, 22.421], [10.321, 1.152, 18.292], [6.588, 9.398, 18.861], [10.234, 7.66, 19.813], [2.671, 6.383, 18.038], [1.406, 1.138, 20.306], [6.683, 2.29, 21.945], [10.213, 2.497, 19.786], [1.429, 2.237, 23.889], [8.71, 10.408, 16.621], [3.184, 3.533, 23.528], [1.341, 6.273, 20.283], [6.685, 3.54, 23.532], [1.533, 3.588, 19.39], [4.938, 9.932, 23.948], [6.17, 2.678, 16.478], [10.182, 7.533, 21.93], [3.25, 2.353, 19.836], [8.423, 3.663, 20.009], [3.08, 1.155, 18.224], [8.435, 10.335, 18.695], [2.763, 3.075, 14.834], [6.688, 10.26, 22.135], [8.441, 9.938, 23.946], [6.516, 2.656, 19.811], [3.188, 5.004, 22.136], [8.561, 8.813, 20.149], [6.803, 7.696, 19.834], [10.185, 10.259, 22.124], [4.957, 6.838, 20.216], [3.183, 2.283, 21.94], [10.053, 6.361, 18.106], [4.938, 0.874, 22.426], [10.188, 8.787, 23.514], [1.436, 0.871, 22.413], [10.177, 2.287, 21.934], [7.776, 3.02, 15.495], [4.761, 3.602, 19.688], [4.697, 3.449, 15.348], [8.436, 2.245, 23.897], [4.938, 6.122, 22.424], [6.758, 3.997, 18.022], [3.19, 8.785, 23.518], [6.698, 7.538, 21.939], [3.192, 7.531, 21.935], [3.19, 10.256, 22.127], [4.932, 4.684, 23.956], [9.853, 3.757, 17.866], [3.449, 8.903, 18.443], [1.438, 7.49, 23.883], [4.965, 1.116, 20.275], [3.032, 7.426, 19.775], [8.359, 5.047, 18.537], [8.448, 7.494, 23.896], [6.687, 5.011, 22.142], [8.53, 1.137, 20.257], [8.436, 0.878, 22.419], [1.437, 6.118, 22.417], [1.544, 10.243, 18.537], [4.931, 2.24, 23.901], [8.37, 6.296, 20.205], [4.943, 7.491, 23.894], [8.437, 4.688, 23.953], [10.187, 5.005, 22.132], [1.46, 8.811, 20.0], [6.693, 8.788, 23.524], [10.184, 3.534, 23.524], [1.439, 9.932, 23.938], [0.881, 1.992, 15.105], [5.215, 6.284, 15.876], [1.987, 4.152, 16.369], [10.429, 8.989, 14.325], [5.579, 0.85, 15.913], [6.789, 1.455, 18.194], [8.277, 8.073, 12.239], [5.004, 10.436, 17.867], [9.596, 8.299, 16.29], [0.743, 7.301, 12.621], [6.516, 4.977, 13.937], [3.375, 1.165, 14.253], [9.574, 1.993, 16.3], [3.28, 7.669, 16.366], [1.59, 0.024, 14.646], [5.254, 0.017, 13.909], [8.567, 5.461, 12.493], [10.148, 9.07, 18.301], [2.564, 3.903, 13.02]]}, "structure_after_r2SCAN": {"cell_angstrom": [10.5, 10.5, 29.0], "elements": "Si O Si O O O O O O Si O O O O Si Si O Si O Si O O O O Si O Si Si O O Si O O Si Si Si O O O Si O Si O O O Si Si Si Si O O O O O O O O O O O Si Si O O Si O O Si O O O O O O O Hf Hf O O Hf O O O Hf O O Hf O Hf O O Hf O Hf O O Hf Hf O O Hf O O Hf O O O O Hf Hf Hf O O O O O Hf O Hf O O O O O O O O Hf Hf O O O Hf Hf Hf O O O O O O Hf Hf O O O O O O O Ba Ho Ho O Ba O Ho Ho Ho Ho O O O", "tags": "0001010000110101000111100111100111110110010100100001100100011101111000111121211111212121212121111122121121212222111221222221121112212212122212221111111111111111111", "positions_angstrom": [[9.522, 5.212, 6.266], [1.116, 10.161, 7.477], [8.882, 2.516, 6.26], [2.428, 8.636, 14.046], [2.77, 6.05, 5.434], [8.28, 2.874, 12.214], [8.828, 3.955, 5.483], [6.67, 3.954, 8.832], [2.35, 8.626, 5.552], [1.227, 9.735, 5.887], [1.457, 9.742, 11.519], [3.101, 7.699, 11.52], [7.623, 1.512, 5.992], [4.763, 8.394, 9.842], [9.323, 7.994, 6.206], [3.352, 4.431, 9.033], [2.025, 3.406, 5.172], [4.542, 7.228, 8.717], [2.175, 1.933, 7.222], [2.528, 0.411, 11.046], [8.4, 1.026, 10.394], [0.17, 1.227, 9.05], [1.932, 1.829, 11.551], [5.944, 7.46, 7.898], [6.15, 8.318, 6.518], [3.941, 10.284, 11.636], [1.554, 8.057, 11.283], [9.909, 7.865, 9.319], [2.772, 0.518, 9.455], [8.635, 5.38, 7.634], [1.447, 2.0, 5.765], [5.297, 9.258, 15.792], [6.136, 2.23, 10.77], [6.281, 7.892, 15.846], [9.058, 4.234, 11.667], [1.684, 3.514, 11.526], [1.71, 0.561, 5.044], [4.255, 3.126, 9.284], [5.514, 8.414, 12.504], [3.375, 7.465, 6.002], [9.518, 6.581, 5.424], [7.46, 1.65, 11.558], [7.717, 8.217, 6.098], [4.221, 5.783, 9.401], [3.365, 7.484, 7.628], [2.111, 4.739, 6.148], [0.98, 7.87, 13.976], [8.258, 4.146, 8.609], [6.875, 0.624, 7.159], [3.033, 4.495, 7.443], [9.944, 7.774, 7.712], [6.962, 0.597, 12.653], [0.166, 3.897, 11.874], [5.924, 9.937, 6.611], [8.842, 2.826, 7.857], [9.679, 9.432, 9.769], [4.935, 7.755, 5.547], [0.576, 4.932, 6.646], [10.242, 9.147, 5.518], [0.98, 7.642, 9.856], [9.234, 0.361, 9.19], [5.787, 2.674, 9.256], [5.98, 1.523, 8.151], [8.847, 7.036, 10.095], [4.404, 8.668, 11.399], [8.938, 4.205, 10.044], [6.901, 7.469, 17.362], [1.67, 0.915, 8.375], [10.326, 1.927, 5.888], [8.086, 10.448, 8.004], [2.122, 4.173, 10.082], [0.813, 7.033, 15.334], [7.624, 8.064, 14.963], [1.233, 10.099, 16.104], [1.233, 5.309, 23.398], [1.007, 5.575, 17.179], [8.238, 6.754, 21.868], [10.143, 1.8, 17.734], [6.365, 9.974, 18.312], [10.035, 8.284, 19.307], [2.568, 6.821, 17.567], [1.209, 1.773, 19.754], [6.481, 2.918, 21.392], [10.051, 3.147, 19.221], [1.226, 2.866, 23.335], [8.556, 10.958, 16.117], [2.982, 4.161, 22.974], [1.135, 6.93, 19.769], [6.483, 4.168, 22.978], [1.329, 4.232, 18.782], [4.736, 10.56, 23.394], [6.11, 3.256, 16.011], [9.98, 8.161, 21.377], [3.009, 2.994, 19.262], [8.266, 4.287, 19.453], [2.852, 1.753, 17.64], [8.185, 10.957, 18.206], [2.713, 3.197, 14.557], [6.486, 10.888, 21.581], [8.239, 10.566, 23.392], [6.317, 3.304, 19.293], [2.986, 5.632, 21.582], [8.313, 9.425, 19.654], [6.611, 8.287, 19.296], [9.983, 10.887, 21.571], [4.768, 7.428, 19.681], [2.981, 2.911, 21.386], [9.833, 7.056, 17.579], [4.736, 1.503, 21.872], [9.986, 9.415, 22.96], [1.234, 1.5, 21.86], [9.975, 2.915, 21.381], [7.693, 3.544, 15.038], [4.549, 4.214, 19.159], [4.587, 3.902, 14.875], [8.234, 2.873, 23.344], [4.736, 6.751, 21.871], [6.563, 4.628, 17.52], [2.987, 9.414, 22.964], [6.496, 8.166, 21.386], [2.99, 8.16, 21.382], [2.988, 10.884, 21.574], [4.73, 5.312, 23.402], [9.669, 4.403, 17.259], [3.329, 9.406, 17.801], [1.236, 8.118, 23.33], [4.744, 1.719, 19.682], [2.84, 7.996, 19.224], [8.196, 5.659, 17.98], [8.246, 8.122, 23.343], [6.485, 5.639, 21.589], [8.362, 1.759, 19.732], [8.234, 1.507, 21.866], [1.235, 6.746, 21.864], [1.289, 10.86, 17.965], [4.729, 2.869, 23.348], [8.174, 6.903, 19.663], [4.741, 8.119, 23.341], [8.235, 5.316, 23.399], [9.985, 5.633, 21.578], [1.322, 9.426, 19.407], [6.491, 9.416, 22.97], [9.981, 4.162, 22.97], [1.237, 10.56, 23.385], [0.774, 2.231, 14.577], [5.156, 6.825, 15.383], [1.85, 4.423, 15.889], [10.328, 9.062, 13.943], [5.514, 1.401, 15.562], [6.652, 2.065, 17.737], [8.274, 8.251, 12.152], [4.786, 11.073, 17.442], [9.492, 8.898, 15.951], [0.763, 7.264, 12.47], [5.908, 5.468, 13.226], [3.303, 1.231, 14.11], [9.469, 2.492, 15.725], [3.313, 8.058, 15.964], [1.386, 0.266, 14.066], [5.253, 0.118, 13.887], [8.379, 5.458, 12.423], [9.912, 9.76, 17.913], [2.634, 4.004, 12.741]]}, "notes_on_the_results": {"known_limit": "Where our DFT code holds a lanthanide's 4f shell in the core, it uses pslibrary's PAW files with an added f projector. That projector was set by agreement with VASP, so a repeat in VASP isn't wholly independent. "}, "run_times": ["melt and quench of 2 cells with the learned potential PET-MAD, 64 runs (163 atoms): 2,783 to 5,676 s each on 4 vCPUs (AMD EPYC, Intel Xeon).", "r²SCAN relaxation in our DFT code, 128 runs (163 atoms): 131 to 1,271 s each on 16 vCPUs (AMD EPYC, Intel Xeon).", "HSE06 single point in our DFT code, 4 runs (163 atoms): 660 to 1,453 s each on 16 vCPUs (Intel Xeon)."]}